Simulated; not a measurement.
{"formula": "NbO(PO4)", "space_group": "Pna2_1", "property": "orbital make-up of the electronic states", "method": {"name": "r²SCAN, with Löwdin's projections of the states", "program": "our DFT code", "known_error": "In our tests on 61 crystals, our DFT code and VASP agreed within 0.05 eV on a centre and 1 point on a share nine times in ten, but another choice of orbitals often changes a share by 10 to 60% of itself, and typically moves a centre by 0.1 eV, or by 0.3 for an early metal's d and 0.7 for a metal's p."}, "notes": ["Our DFT code projects the states on free atoms' orbitals, made orthogonal by Löwdin's method, and our own script averages over energy, so counts and shares are approximate.", "A shell's centre is the mean energy of the middle 80% of its filled states, over all its element's atoms, and its marks are the means around their 10% and 90% points. Its count includes its share of the bonds, so a formally empty shell has one too.", "What a shell has below the lowest energy that is counted, as in the 2s bands of N, O and F, is left out, so its count can be short.", "Energies are from the valence-band top, and states are counted down to −12 eV. A shell may have gaps between its marks, so its centre is a mean and needn't be a level. Weight in a distant band can pull a mark far out, and the centre too.", "The shares of the highest filled and the lowest empty state are means over any states that are degenerate with them. Those within 0.3 eV can differ, since a flatter band nearby can outweigh that state.", "The rest of the states lies in shells that aren't named, such as most elements' outer s, or in no orbital, as between the atoms. Most metals' empty p shells aren't projected on, so their neighbours' counts and shares take in part of that weight.", "The remaining notes are on the crystal's structure and ground state.", "The gap in r²SCAN is typically 20 to 30% too narrow, by our tests."], "structure": {"cell": {"a": 11.329, "b": 6.703, "c": 5.35}, "sites": [["Nb", "4a", 0.0624, 0.1676, 0], ["P", "4a", 0.154, 0.4716, 0.4895], ["O", "4a", 0.005, 0.017, 0.2723], ["O", "4a", 0.082, 0.6652, 0.5008], ["O", "4a", 0.1221, 0.3363, 0.7078], ["O", "4a", 0.1329, 0.3696, 0.2394], ["O", "4a", 0.2147, 0.0272, 0.0063]], "relaxed_in": "r²SCAN", "starting_structure": "a calculated one from the Materials Project"}, "values": {"filled_shells": {"Nb 4d": {"electrons_per_atom": 2.5, "centre_eV": -4.09, "lower_mark_eV": -7.3, "upper_mark_eV": -1.9}, "P 3p": {"electrons_per_atom": 1.0, "centre_eV": -5.26, "lower_mark_eV": -6.6, "upper_mark_eV": -2.2}, "O 2p": {"electrons_per_atom": 4.9, "centre_eV": -2.8, "lower_mark_eV": -6.5, "upper_mark_eV": -0.5}}, "shares_within_0.3_eV_of_the_valence_band_top_percent": {"O 2p": 99, "Nb 4d": 1, "the rest": 1}, "shares_within_0.3_eV_of_the_conduction_band_bottom_percent": {"Nb 4d": 84, "O 2p": 10, "P 3p": 2, "the rest": 4}, "shares_of_the_highest_filled_state_percent": {"O 2p": 99, "the rest": 1}, "shares_of_the_lowest_empty_state_percent": {"Nb 4d": 87, "O 2p": 7, "P 3p": 3, "the rest": 3}}, "ground_state": {"method": "r²SCAN", "program": "our DFT code", "energy_above_hull_meV_per_atom": 0, "magnetic_order": "none"}, "run_times": {"this_property": ["Our DFT code, r²SCAN single point with density of states (28 atoms, 60 k-points, 495-point k-mesh for the density of states): 71 s on 16 vCPUs (AMD EPYC)."]}}